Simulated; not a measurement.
{"formula": "FeNb3S6", "space_group": "P6_322", "property": "surface energy and work function", "of": {"face": "(0 0 0 1)", "terminations": ["3 S, with 3 Nb at 1.56 Å beneath it as cut", "Fe, with 3 S at 1.50 Å beneath it as cut"]}, "method": {"name": "r²SCAN on a slab", "program": "dft", "known_error": "In our r²SCAN tests on four faces of Fe and Ni, work functions were 0.25 to 1.0 eV too low, and Fe's mean surface energy matched measurement; other magnets' are untested."}, "notes": ["The slab was started in the crystal's magnetic order, and no other was tried at the face.", "The surface stress is rough: in our test on one face of a metal, it went from 0.8 to 1.9 N/m with the mesh and the thickness.", "The moments are sizes, for each element's outermost atoms, however deep those lie. Each is within a sphere whose radius is about 0.4 of its atom's shortest bond, so a change in that bond at the face changes the value by that alone.", "The cut breaks 10.3 Fe–S (2.44 to 2.45 Å) and 3.4 Fe–Nb (3.09 Å) bonds per nm², for the two new faces together.", "The slab's two sides differ, so its energy and stress are their means, and any pair of numbers is in the order of the terminations.", "The slab is bare and stoichiometric. A learned potential (PET-OMat) chose its cut and starting positions, from which r²SCAN relaxed it, with its middle held. A reconstruction may have been missed, and no other thickness was tried.", "The remaining notes are on the crystal's structure and ground state.", "Without a U, r²SCAN can turn an insulating sulfide or selenide with moments into a metal, as r²SCAN did GaV₄S₈ in our tests, though most such metals had no gap in HSE06 either.", "r²SCAN can give a metal moments that are too large, or that the real one lacks, and can choose the wrong order."], "caution": "The crystal's structure or ground state is in some doubt; see the notes after the results.", "structure": {"cell": {"a": 5.805, "c": 12.242}, "sites": [["Fe", "2c", "1/3", "2/3", 0.25], ["Nb", "2a", 0, 0, 0], ["Nb", "4f", "1/3", "2/3", 0.5021], ["S", "12i", -0.001, 0.3321, 0.6275]], "relaxed_in": "r²SCAN", "starting_structure": "a measured one from the Crystallography Open Database", "slab": {"atoms": 40, "thickness_A": 12.2, "surface_cell": {"a": 5.81, "b": 10.05, "gamma": 90.0}}}, "values": {"mean_surface_energy_J_per_m2": 0.69, "work_function_eV": [6.15, 3.1], "mean_tensile_surface_stress_averaged_over_directions_N_per_m": -0.3, "outer_atoms_move_out_from_slab_middle_A": [{"S": -0.01}, {"Fe": -0.39}], "moment_within_spheres_of_topmost_atoms_μB": [{"Fe": 3.24}, {"Fe": 2.86}], "their_moment_within_spheres_in_the_crystal_μB": [{"Fe": 3.26}, {"Fe": 3.26}]}, "ground_state": {"method": "r²SCAN", "program": "dft", "energy_above_hull_meV_per_atom": 0, "magnetic_order": "antiferromagnetic"}, "notes_on_the_results": {"notes": ["Another cut of this face gives 0.62 J/m².", "The remaining notes are on the crystal's structure and ground state.", "In its magnetic order, a distortion shifts atoms by up to 0.01 Å, which is averaged out in the structure that is given."]}, "run_times": {"this_property": ["The learned potential PET-OMat, first guess at the structure, which DFT may not use (40 atoms): 9 s on 4 vCPUs (AMD EPYC).", "The learned potential PET-OMat, screening and relaxations of candidate slabs, 5 runs: from 9 s (at most 96 atoms) to 2.6 min (at most 153 atoms, 3 faces) on 16 vCPUs (AMD EPYC), summing to 7.3 min.", "r²SCAN relaxation in a fixed cell (40 atoms, 28 k-points, spin-polarised, cell with vacuum, 5 steps): 15 s on one H100 GPU.", "r²SCAN relaxation in a fixed cell (40 atoms, 28 k-points, spin-polarised, cell with vacuum, 7 steps): 5.8 min on 16 vCPUs (AMD EPYC).", "r²SCAN single point (40 atoms, 60 k-points, spin-polarised, cell with vacuum): 4.0 min on 16 vCPUs (AMD EPYC).", "r²SCAN single point (40 atoms, 360 k-points, spin-polarised): 7.0 min on 32 vCPUs (AMD EPYC).", "r²SCAN single point (40 atoms, 60 k-points, spin-polarised, cell with vacuum): 16 s on one H100 GPU.", "r²SCAN relaxation in a fixed cell, 3 runs (120 atoms, 12 k-points, spin-polarised, cell with vacuum): from 11 min (6 steps) to 25 min (7 steps) on 32 vCPUs (Intel Xeon), summing to 50 min.", "r²SCAN relaxation in a fixed cell, 2 runs (80 atoms, 21 k-points, spin-polarised, cell with vacuum): 27 min (12 steps) and 59 min (21 steps) on 16 vCPUs (Intel Xeon).", "r²SCAN single point, 7 runs (spin-polarised): from 4.6 min (40 atoms, 260 k-points) to 31 min (120 atoms, 20 k-points, cell with vacuum) on 16 vCPUs, summing to 1.8 h.", "Together these used 87 vCPU-hours and 30 s of an H100.", "These runs were for 7 cuts of its faces together."]}}